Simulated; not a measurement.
{"formula": "K3FeO3", "space_group": "C2/m", "property": "orbital make-up of the electronic states", "method": {"name": "r²SCAN+U (U = 2.5 eV on Fe), with Löwdin's projections of the states", "program": "our DFT code", "known_error": "In our tests on eleven compounds of Cr to Ni, VASP's U, which acts on other orbitals than our DFT code's, gave the d states 1 to 9 points more of the valence edge, in one made the lowest empty state another band's, and moved the d states' centre up by up to 0.4 eV and the anion's p down by up to 0.6 in the five where those were compared, while another choice of orbitals often changes a share by 10 to 60% of itself."}, "notes": ["Our DFT code projects the states on free atoms' orbitals, made orthogonal by Löwdin's method, and our own script averages over energy, so counts and shares are approximate.", "A shell's centre is the mean energy of the middle 80% of its filled states, over all its element's atoms, and its marks are the means around their 10% and 90% points. Its count includes its share of the bonds, so a formally empty shell has one too.", "What a shell has below the lowest energy that is counted, as in the 2s bands of N, O and F, is left out, so its count can be short.", "Energies are from the valence-band top, and states are counted down to −12 eV, or −17 for K 3p. A shell may have gaps between its marks, so its centre is a mean and needn't be a level. Weight in a distant band can pull a mark far out, and the centre too.", "The U lowers the filled states of the shell that it acts on and raises the empty ones, so these figures depend on its size.", "The shares of the highest filled and the lowest empty state are means over any states that are degenerate with them. Those within 0.3 eV can differ, since a flatter band nearby can outweigh that state.", "The rest of the states lies in shells that aren't named, such as most elements' outer s, or in no orbital, as between the atoms. At the lowest empty state it is so large that the named shells are a poor description. Most metals' empty p shells aren't projected on, so their neighbours' counts and shares take in part of that weight.", "The remaining notes are on the crystal's structure and ground state.", "A real form can lie above another if it is made at high pressure or temperature. DFT can also misrank two forms, as r²SCAN puts rutile above anatase, and hcp Co above bcc.", "In our tests on oxides, the gap in r²SCAN with a U missed measured ones by 0.5 eV on average, and was about as often too wide as too narrow.", "r²SCAN+U can choose the wrong magnetic order, or give one to a crystal that really has none."], "structure": {"cell": {"a": 7.137, "b": 11.074, "c": 6.473, "beta": 102.05}, "sites": [["K", "4g", 0, 0.1885, 0], ["K", "4h", 0, 0.2606, 0.5], ["K", "4i", 0.3736, 0, 0.1457], ["Fe", "4i", 0.1702, 0, 0.6436], ["O", "4i", 0.0978, 0, 0.3353], ["O", "8j", 0.2057, 0.3624, 0.2344]], "relaxed_in": "r²SCAN+U (U = 2.5 eV on Fe)", "starting_structure": "a measured one from the Crystallography Open Database"}, "values": {"filled_shells": {"K 3p": {"electrons_per_atom": 5.9, "centre_eV": -13.19, "lower_mark_eV": -13.6, "upper_mark_eV": -12.9}, "Fe 3d": {"electrons_per_atom": 5.8, "centre_eV": -4.85, "lower_mark_eV": -5.9, "upper_mark_eV": -1.1}, "O 2p": {"electrons_per_atom": 5.2, "centre_eV": -1.77, "lower_mark_eV": -3.7, "upper_mark_eV": -0.4}}, "shares_within_0.3_eV_of_the_valence_band_top_percent": {"O 2p": 78, "Fe 3d": 17, "the rest": 5}, "shares_within_0.3_eV_of_the_conduction_band_bottom_percent": {"Fe 3d": 62, "O 2p": 11, "the rest": 27}, "shares_of_the_highest_filled_state_percent": {"O 2p": 79, "Fe 3d": 18, "the rest": 3}, "shares_of_the_lowest_empty_state_percent": {"Fe 3d": 27, "O 2p": 6, "the rest": 68}}, "ground_state": {"method": "r²SCAN+U", "program": "our DFT code", "energy_above_hull_meV_per_atom": 10, "magnetic_order": "antiferromagnetic"}, "notes_on_the_results": {"notes": ["The highest energy at which K 3p holds most of the states is −12.73 eV, and the next band begins 6.75 eV above that.", "The remaining notes are on the crystal's structure and ground state.", "The crystal lies 10 meV per atom above another structure of this formula, one built by analogy in space group Cmc2_1."]}, "run_times": {"this_property": ["Our DFT code, r²SCAN+U single point with density of states (14 atoms, 100 k-points, 900-point k-mesh for the density of states, spin-polarised): 2.0 min on 16 vCPUs (AMD EPYC)."]}}